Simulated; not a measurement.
{"series": "K in silicides, on a non-metal's site", "what_changes": "the host", "about": "These values are gathered from the members' own records, and the series may have further members that aren't given here. A pair of members is compared in the methods that have both. The methods disagree on it if two put it in opposite orders, each by more than any stated margin, and it's otherwise too close to tell if one is within that margin. Signs are counted likewise. A percentage is null where the mean size is within the margin. Agreement between methods doesn't show that they're right.", "quantities": [{"quantity": "the solution energy from the guest's element, with the replaced atom going to its own pure element, in eV", "methods_and_checks": [{"for": ["C49 TiSi₂ (Si site)", "TiSi (Si site)", "TiSi₂ (Si site)", "Ti₅Si₃ (Si site)", "CoSi₂ (Si site)", "NiSi (Si site)", "NiSi₂ (Si site)", "Ni₂Si (Si site)", "Ni₃Si (Si site)", "ZrSi₂ (Si site)", "NbSi₂ (Si site)", "MoSi₂ (Si site)", "Mo₃Si (Si site)", "CsCl-type RuSi (Si site)", "RhSi (Si site)", "Pd₂Si (Si site)", "TaSi₂ (Si site)", "WSi₂ (Si site)", "IrSi (Si site)"], "about": "Calculated in the DFT code at 0 K, at r²SCAN's structures, which began from a learned potential's search. The other methods are single points. These solution energies haven't been checked against measurements."}, {"for": ["VSi₂ (Si site)", "CoSi (Si site)"], "about": "The other methods are single points. These solution energies haven't been checked against measurements."}], "members": [{"member": "C49 TiSi₂ (Si site)", "r²SCAN": 5.47, "PBEsol": 5.5, "RPBE": 5.46, "optB86b-vdW": 5.06}, {"member": "TiSi (Si site)", "r²SCAN": 6.85, "PBEsol": 6.81, "RPBE": 6.89, "optB86b-vdW": 6.5}, {"member": "TiSi₂ (Si site)", "r²SCAN": 5.49, "PBEsol": 5.69, "RPBE": 5.7, "optB86b-vdW": 5.19}, {"member": "Ti₅Si₃ (Si site)", "r²SCAN": 8.19, "PBEsol": 7.98, "RPBE": 8.11, "optB86b-vdW": 7.69}, {"member": "VSi₂ (Si site)"}, {"member": "CoSi (Si site)"}, {"member": "CoSi₂ (Si site)", "r²SCAN": 6.24, "PBEsol": 6.04, "RPBE": 5.98, "optB86b-vdW": 5.54}, {"member": "NiSi (Si site)", "r²SCAN": 4.63, "PBEsol": 4.9, "RPBE": 4.64, "optB86b-vdW": 4.28}, {"member": "NiSi₂ (Si site)", "r²SCAN": 4.43, "PBEsol": 4.41, "RPBE": 4.4, "optB86b-vdW": 3.94}, {"member": "Ni₂Si (Si site)", "r²SCAN": 6.19, "PBEsol": 6.23, "RPBE": 5.93, "optB86b-vdW": 5.58}, {"member": "Ni₃Si (Si site)", "r²SCAN": 6.89, "PBEsol": 7.01, "RPBE": 6.65, "optB86b-vdW": 6.33}, {"member": "ZrSi₂ (Si site)", "r²SCAN": 4.08, "PBEsol": 4.36, "RPBE": 4.36, "optB86b-vdW": 3.99}, {"member": "NbSi₂ (Si site)", "r²SCAN": 6.34, "PBEsol": 6.38, "RPBE": 6.46, "optB86b-vdW": 5.89}, {"member": "MoSi₂ (Si site)", "note": "Its own record lists a doubt.", "r²SCAN": 6.57, "PBEsol": 6.56, "RPBE": 6.71, "optB86b-vdW": 6.06}, {"member": "Mo₃Si (Si site)", "r²SCAN": 9.17, "PBEsol": 8.92, "RPBE": 9.03, "optB86b-vdW": 8.48}, {"member": "CsCl-type RuSi (Si site)", "note": "Its own record lists a doubt.", "r²SCAN": 4.76, "PBEsol": 4.91, "RPBE": 5.05, "optB86b-vdW": 4.39}, {"member": "RhSi (Si site)", "r²SCAN": 5.56, "PBEsol": 5.81, "RPBE": 5.68, "optB86b-vdW": 5.25}, {"member": "Pd₂Si (Si site)", "r²SCAN": 3.35, "PBEsol": 4.18, "RPBE": 3.42, "optB86b-vdW": 3.54}, {"member": "TaSi₂ (Si site)", "r²SCAN": 6.73, "PBEsol": 6.64, "RPBE": 6.68, "optB86b-vdW": 6.13}, {"member": "WSi₂ (Si site)", "note": "Its own record lists a doubt.", "r²SCAN": 7.05, "PBEsol": 6.95, "RPBE": 7.11, "optB86b-vdW": 6.45}, {"member": "IrSi (Si site)", "note": "Its own record lists a doubt.", "r²SCAN": 6.1, "PBEsol": 6.2, "RPBE": 6.14, "optB86b-vdW": 5.66}]}, {"quantity": "the migration barrier of the guest and a vacancy as a pair, along the easiest direction, in eV", "methods_and_checks": [{"for": ["C49 TiSi₂ (Si site)", "TiSi (Si site)", "TiSi₂ (Si site)", "CoSi₂ (Si site)", "NiSi (Si site)", "NiSi₂ (Si site)", "ZrSi₂ (Si site)", "NbSi₂ (Si site)", "MoSi₂ (Si site)", "CsCl-type RuSi (Si site)", "RhSi (Si site)", "TaSi₂ (Si site)", "WSi₂ (Si site)", "IrSi (Si site)"], "about": "Calculated in the DFT code at 0 K, at r²SCAN's structures, which began from a learned potential's search. The other methods are single points. In compounds, activation energies were on average 51% off the measured ones, and 9 of 10 were too high. That misses our mark for the values."}, {"for": ["VSi₂ (Si site)", "CoSi (Si site)"], "about": "The other methods are single points. In compounds, activation energies were on average 51% off the measured ones, and 9 of 10 were too high. That misses our mark for the values."}], "members": [{"member": "C49 TiSi₂ (Si site)", "r²SCAN": 2.09, "PBEsol": 2.02, "RPBE": 1.91, "optB86b-vdW": 1.91}, {"member": "TiSi (Si site)", "note": "A host atom's hop limits the path, and atoms can take wrong sites well under its top. Cycles with two host atoms on wrong sites weren't tried, so the barrier is an upper bound. Its own record lists a doubt.", "r²SCAN": 2.38, "PBEsol": 2.28, "RPBE": 2.21, "optB86b-vdW": 2.34}, {"member": "TiSi₂ (Si site)", "r²SCAN": 1.9, "PBEsol": 2.0, "RPBE": 1.89, "optB86b-vdW": 1.87}, {"member": "VSi₂ (Si site)"}, {"member": "CoSi (Si site)"}, {"member": "CoSi₂ (Si site)", "note": "A host atom's hop limits the path, and atoms can take wrong sites well under its top. Cycles with two host atoms on wrong sites weren't tried, so the barrier is an upper bound. Its own record lists a doubt.", "r²SCAN": 3.58, "PBEsol": 3.39, "RPBE": 3.08, "optB86b-vdW": 3.14}, {"member": "NiSi (Si site)", "note": "A host atom's hop limits the path, and atoms can take wrong sites well under its top. Cycles with two host atoms on wrong sites weren't tried, so the barrier is an upper bound. Its own record lists a doubt.", "r²SCAN": 1.09, "PBEsol": 1.19, "RPBE": 1.07, "optB86b-vdW": 1.01}, {"member": "NiSi₂ (Si site)", "r²SCAN": 2.44, "PBEsol": 2.27, "RPBE": 2.18, "optB86b-vdW": 2.17}, {"member": "ZrSi₂ (Si site)", "r²SCAN": 1.84, "PBEsol": 1.82, "RPBE": 1.73, "optB86b-vdW": 1.74}, {"member": "NbSi₂ (Si site)", "r²SCAN": 2.27, "PBEsol": 2.34, "RPBE": 2.18, "optB86b-vdW": 2.21}, {"member": "MoSi₂ (Si site)", "note": "Its own record lists a doubt.", "r²SCAN": 1.55, "PBEsol": 1.46, "RPBE": 1.39, "optB86b-vdW": 1.36}, {"member": "CsCl-type RuSi (Si site)", "note": "Its own record lists a doubt.", "r²SCAN": 1.61, "PBEsol": 1.72, "RPBE": 1.46, "optB86b-vdW": 1.5}, {"member": "RhSi (Si site)", "note": "Its own record lists a doubt.", "r²SCAN": 2.22, "PBEsol": 2.23, "RPBE": 2.0, "optB86b-vdW": 2.22}, {"member": "TaSi₂ (Si site)", "r²SCAN": 2.64, "PBEsol": 2.6, "RPBE": 2.45, "optB86b-vdW": 2.47}, {"member": "WSi₂ (Si site)", "note": "Its own record lists a doubt.", "r²SCAN": 1.55, "PBEsol": 1.47, "RPBE": 1.42, "optB86b-vdW": 1.39}, {"member": "IrSi (Si site)", "note": "A host atom's hop limits the path, and atoms can take wrong sites well under its top. Cycles with two host atoms on wrong sites weren't tried, so the barrier is an upper bound. Its own record lists a doubt.", "r²SCAN": 2.62, "PBEsol": 2.57, "RPBE": 2.39, "optB86b-vdW": 2.61}]}, {"quantity": "the activation energy at a fixed concentration of vacancies, in eV", "methods_and_checks": [{"for": ["C49 TiSi₂ (Si site)", "TiSi (Si site)", "TiSi₂ (Si site)", "CoSi₂ (Si site)", "NiSi (Si site)", "NiSi₂ (Si site)", "ZrSi₂ (Si site)", "NbSi₂ (Si site)", "MoSi₂ (Si site)", "CsCl-type RuSi (Si site)", "RhSi (Si site)", "TaSi₂ (Si site)", "WSi₂ (Si site)", "IrSi (Si site)"], "about": "Calculated in the DFT code at 0 K, at r²SCAN's structures, which began from a learned potential's search. The other methods are single points. In compounds, activation energies were on average 51% off the measured ones, and 9 of 10 were too high. That misses our mark for the values."}, {"for": ["VSi₂ (Si site)", "CoSi (Si site)"], "about": "The other methods are single points. In compounds, activation energies were on average 51% off the measured ones, and 9 of 10 were too high. That misses our mark for the values."}], "members": [{"member": "C49 TiSi₂ (Si site)", "r²SCAN": 0.39, "PBEsol": 0.34, "RPBE": 0.34, "optB86b-vdW": 0.26}, {"member": "TiSi (Si site)", "note": "A host atom's hop limits the path, and atoms can take wrong sites well under its top. Cycles with two host atoms on wrong sites weren't tried, so the barrier is an upper bound. Its own record lists a doubt.", "r²SCAN": 0.75, "PBEsol": 0.75, "RPBE": 0.64, "optB86b-vdW": 0.72}, {"member": "TiSi₂ (Si site)", "r²SCAN": 0.22, "PBEsol": 0.3, "RPBE": 0.26, "optB86b-vdW": 0.25}, {"member": "VSi₂ (Si site)"}, {"member": "CoSi (Si site)"}, {"member": "CoSi₂ (Si site)", "note": "A host atom's hop limits the path, and atoms can take wrong sites well under its top. Cycles with two host atoms on wrong sites weren't tried, so the barrier is an upper bound. Its own record lists a doubt.", "r²SCAN": -0.48, "PBEsol": -0.46, "RPBE": -0.53, "optB86b-vdW": -0.35}, {"member": "NiSi (Si site)", "note": "A host atom's hop limits the path, and atoms can take wrong sites well under its top. Cycles with two host atoms on wrong sites weren't tried, so the barrier is an upper bound. Its own record lists a doubt.", "r²SCAN": 0.18, "PBEsol": 0.27, "RPBE": 0.17, "optB86b-vdW": 0.26}, {"member": "NiSi₂ (Si site)", "r²SCAN": 0.47, "PBEsol": 0.44, "RPBE": 0.33, "optB86b-vdW": 0.37}, {"member": "ZrSi₂ (Si site)", "r²SCAN": 0.87, "PBEsol": 0.77, "RPBE": 0.75, "optB86b-vdW": 0.73}, {"member": "NbSi₂ (Si site)", "r²SCAN": 0.09, "PBEsol": 0.3, "RPBE": 0.23, "optB86b-vdW": 0.29}, {"member": "MoSi₂ (Si site)", "note": "Its own record lists a doubt.", "r²SCAN": 0.34, "PBEsol": 0.29, "RPBE": 0.26, "optB86b-vdW": 0.27}, {"member": "CsCl-type RuSi (Si site)", "note": "Its own record lists a doubt.", "r²SCAN": 2.06, "PBEsol": 2.17, "RPBE": 1.8, "optB86b-vdW": 1.85}, {"member": "RhSi (Si site)", "note": "Its own record lists a doubt.", "r²SCAN": 0.62, "PBEsol": 0.73, "RPBE": 0.48, "optB86b-vdW": 0.68}, {"member": "TaSi₂ (Si site)", "r²SCAN": 0.46, "PBEsol": 0.6, "RPBE": 0.56, "optB86b-vdW": 0.59}, {"member": "WSi₂ (Si site)", "note": "Its own record lists a doubt.", "r²SCAN": 0.4, "PBEsol": 0.31, "RPBE": 0.3, "optB86b-vdW": 0.31}, {"member": "IrSi (Si site)", "note": "A host atom's hop limits the path, and atoms can take wrong sites well under its top. Cycles with two host atoms on wrong sites weren't tried, so the barrier is an upper bound. Its own record lists a doubt.", "r²SCAN": 0.24, "PBEsol": 0.39, "RPBE": 0.15, "optB86b-vdW": 0.29}]}, {"quantity": "the binding energy of the lowest pair of the guest and a vacancy, positive where they attract, in eV", "methods_and_checks": [{"for": ["C49 TiSi₂ (Si site)", "TiSi (Si site)", "TiSi₂ (Si site)", "CoSi₂ (Si site)", "NiSi (Si site)", "NiSi₂ (Si site)", "ZrSi₂ (Si site)", "NbSi₂ (Si site)", "MoSi₂ (Si site)", "CsCl-type RuSi (Si site)", "RhSi (Si site)", "TaSi₂ (Si site)", "WSi₂ (Si site)", "IrSi (Si site)"], "about": "Calculated in the DFT code at 0 K, at r²SCAN's structures, which began from a learned potential's search. The other methods are single points. In compounds, activation energies were on average 51% off the measured ones, and 9 of 10 were too high. That misses our mark for the values."}, {"for": ["VSi₂ (Si site)", "CoSi (Si site)"], "about": "The other methods are single points. In compounds, activation energies were on average 51% off the measured ones, and 9 of 10 were too high. That misses our mark for the values."}], "members": [{"member": "C49 TiSi₂ (Si site)", "r²SCAN": 1.71, "PBEsol": 1.67, "RPBE": 1.57, "optB86b-vdW": 1.65}, {"member": "TiSi (Si site)", "note": "A host atom's hop limits the path, and atoms can take wrong sites well under its top. Cycles with two host atoms on wrong sites weren't tried, so the barrier is an upper bound. Its own record lists a doubt.", "r²SCAN": 1.62, "PBEsol": 1.53, "RPBE": 1.57, "optB86b-vdW": 1.62}, {"member": "TiSi₂ (Si site)", "r²SCAN": 1.68, "PBEsol": 1.7, "RPBE": 1.63, "optB86b-vdW": 1.62}, {"member": "VSi₂ (Si site)"}, {"member": "CoSi (Si site)"}, {"member": "CoSi₂ (Si site)", "note": "A host atom's hop limits the path, and atoms can take wrong sites well under its top. Cycles with two host atoms on wrong sites weren't tried, so the barrier is an upper bound. Its own record lists a doubt.", "r²SCAN": 4.06, "PBEsol": 3.85, "RPBE": 3.61, "optB86b-vdW": 3.5}, {"member": "NiSi (Si site)", "note": "A host atom's hop limits the path, and atoms can take wrong sites well under its top. Cycles with two host atoms on wrong sites weren't tried, so the barrier is an upper bound. Its own record lists a doubt.", "r²SCAN": 0.92, "PBEsol": 0.91, "RPBE": 0.9, "optB86b-vdW": 0.75}, {"member": "NiSi₂ (Si site)", "r²SCAN": 1.97, "PBEsol": 1.82, "RPBE": 1.84, "optB86b-vdW": 1.8}, {"member": "ZrSi₂ (Si site)", "r²SCAN": 0.97, "PBEsol": 1.06, "RPBE": 0.98, "optB86b-vdW": 1.02}, {"member": "NbSi₂ (Si site)", "r²SCAN": 2.18, "PBEsol": 2.03, "RPBE": 1.95, "optB86b-vdW": 1.92}, {"member": "MoSi₂ (Si site)", "note": "Its own record lists a doubt.", "r²SCAN": 1.21, "PBEsol": 1.17, "RPBE": 1.13, "optB86b-vdW": 1.09}, {"member": "CsCl-type RuSi (Si site)", "note": "Its own record lists a doubt.", "r²SCAN": -0.45, "PBEsol": -0.45, "RPBE": -0.34, "optB86b-vdW": -0.35}, {"member": "RhSi (Si site)", "note": "Its own record lists a doubt.", "r²SCAN": 1.6, "PBEsol": 1.51, "RPBE": 1.52, "optB86b-vdW": 1.55}, {"member": "TaSi₂ (Si site)", "r²SCAN": 2.17, "PBEsol": 2.0, "RPBE": 1.89, "optB86b-vdW": 1.88}, {"member": "WSi₂ (Si site)", "note": "Its own record lists a doubt.", "r²SCAN": 1.15, "PBEsol": 1.16, "RPBE": 1.12, "optB86b-vdW": 1.08}, {"member": "IrSi (Si site)", "note": "A host atom's hop limits the path, and atoms can take wrong sites well under its top. Cycles with two host atoms on wrong sites weren't tried, so the barrier is an upper bound. Its own record lists a doubt.", "r²SCAN": 2.37, "PBEsol": 2.18, "RPBE": 2.24, "optB86b-vdW": 2.32}]}]}